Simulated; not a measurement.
{"formula": "La2MgTiO6", "space_group": "P2_1/c", "property": "relaxed structure and ground state", "method": {"name": "AM05", "program": "VASP 6.6.1", "in_general": "The crystal is relaxed with density functional theory in VASP, a plane-wave PAW code, using AM05, a GGA functional, with spin. DFT starts from a learned potential's guess (PET-MAD or PET-OMat) where that lies near the starting structure, and from the starting structure too where the guess goes far. A few collinear magnetic orders are tried wherever a moment survives, and the relaxation keeps the starting symmetry unless such an order lowers it. All this is at 0 K, for perfectly ordered crystals, without zero-point energy, spin–orbit coupling, a Hubbard U or long-range dispersion forces. VASP gives the energies, forces and stresses, and our own optimiser moves the atoms and the cell, with the stress corrected for the finite cutoff."}, "values": {"volume_Å3_per_atom": 12.1, "density_g_per_cm3": 6.12, "band_gap_eV": 3.26, "least_direct_gap_eV": 3.26, "magnetic_order": "none"}, "structure": {"cell": {"a": 5.528, "b": 5.587, "c": 9.579, "beta": 125.13}, "sites": [["La", "4e", 0.2576, 0.0377, 0.7494], ["Mg", "2a", 0, 0, 0], ["Ti", "2d", 0.5, 0, 0.5], ["O", "4e", 0.1753, 0.0209, 0.2576], ["O", "4e", 0.2633, 0.705, 0.0427], ["O", "4e", 0.3407, 0.2189, 0.0452]], "relaxed_in": "AM05", "starting_structure": "a measured one from the Crystallography Open Database", "before_relaxation": {"space_group": "P2_1/c", "cell": {"a": 5.547, "b": 5.562, "c": 9.603, "beta": 125.24}, "sites": [["La", "4e", 0.2562, 0.0296, 0.7504], ["Mg", "2a", 0, 0, 0], ["Ti", "2d", 0.5, 0, 0.5], ["O", "4e", 0.1819, 0.0136, 0.2556], ["O", "4e", 0.2623, 0.7013, 0.0328], ["O", "4e", 0.3345, 0.2379, 0.0552]]}}, "measured": ["Measured at an unlisted temperature: a = 5.547 Å, b = 5.562 Å, c = 9.603 Å and β = 125.24° (Lee et al., Journal of Materials Science. Letters 19, 131, 2000; COD 1521493). The relaxed volume is the same. In the measured cell, the relaxed fractional coordinates put every atom within 0.16 Å of its measured place."], "notes_on_the_results": {"notes": ["Relaxed La₂MgTiO₆: space group P2_1/c, 20 atoms in the primitive cell, 12.10 Å³ per atom, 6.12 g/cm³", "Neighbours: La has 8 O at 2.38 to 2.79 Å [2 more O at 3.16 to 3.19 Å]. Mg has 6 O (4 at 2.07 and 2 at 2.08 Å) [MgO₆ octahedron]. Ti has 6 O (2 at 1.95, 2 at 1.96 and 2 at 1.97 Å) [TiO₆ octahedron]. O1 has 1 Ti at 1.96 Å, 1 Mg at 2.07 Å and 2 La at 2.38 and 2.52 Å. O2 has 1 Ti at 1.95 Å, 1 Mg at 2.08 Å and 3 La (1 at 2.41, 1 at 2.64 and 1 at 2.78 Å). O3 has 1 Ti at 1.97 Å, 1 Mg at 2.07 Å and 3 La (1 at 2.41, 1 at 2.63 and 1 at 2.79 Å). The shortest La–Mg distance is 3.24 Å, La–Ti 3.24 Å, La–La 3.87 Å and Mg–Ti 3.92 Å.", "Elemental O couldn't be calculated in AM05, so there is no formation energy.", "Magnetism: no moments survive from a start with parallel spins.", "Band gap (AM05): 3.26 eV, direct, at Γ."]}, "run_times": {"this_calculation": ["VASP, AM05 single point, 2 runs (20 atoms): 70 s (24 k-points, spin-polarised, light settings) and 3.3 min (90 k-points) on 32 vCPUs.", "The learned potential PET-OMat, finite-difference Hessian to precondition DFT's relaxation (20 atoms): 9 s on 4 vCPUs (AMD EPYC).", "VASP, AM05 relaxation (20 atoms, 24 k-points, 4 steps): 3.5 min on 32 vCPUs (AMD EPYC).", "VASP, AM05 single point with band energies (20 atoms, 36 k-points, bands at 106 k-points): 6.6 min on 32 vCPUs (AMD EPYC).", "Together these used 7.8 vCPU-hours."]}}